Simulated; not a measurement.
{"series": "The hops that limit the travel of guests with a vacancy of Cd in zinc-blende CdTe, at the charge 0", "what_changes": "the guest", "about": "These values are gathered from the members' own records, and the series may have further members that aren't given here. A pair of members is compared in the methods that have both. The methods disagree on it if two put it in opposite orders, each by more than any stated margin, and it's otherwise too close to tell if one is within that margin. Signs are counted likewise. A percentage is null where the mean size is within the margin. Agreement between methods doesn't show that they're right.", "quantities": [{"quantity": "the migration volume, in Å³", "methods_and_checks": ["Plane-wave PAW DFT, from supercells' stresses, with each method on its own lattice. This kind missed its check against measurements. The main methods missed five measured migration volumes, all small, by 93% of their mean size on average. Only one was in a host with a gap, germanium, where r²SCAN has the right sign but over twice the size. No saddle's anisotropy was checked. A migration volume can depend on the supercell's size, mostly in oxides and Ge. In r²SCAN a larger supercell changed 13 of 77 migration volumes by over 10% and 0.5 Å³, with a median of 19% among those. Ten of them were among the 32 in oxides, and two among the five in Ge."], "members": [{"member": "Si on a site of Cd paired with a vacancy of Cd", "note": "The atom that moves most is Si.", "r²SCAN": 21.4, "HSE06": 23.2, "PBEsol": 22.1}, {"member": "Ti on a site of Cd paired with a vacancy of Cd", "note": "The atom that moves most is Ti.", "r²SCAN": -9.1, "HSE06": -8.8, "PBEsol": -12.8}], "agreement": {"margin": 0.7, "all methods": {"on_each_member's_sign": {"agree": 2, "disagree": 0}, "on_each_pair's_order": {"agree": 1, "disagree": 0}}, "HSE06 against r²SCAN": {"on_each_member's_sign": {"agree": 2, "disagree": 0}, "on_each_pair's_order": {"agree": 1, "disagree": 0}, "mean_difference": 1.05, "mean_absolute_difference_as_percent_of_the_mean_size": 6.9, "mean_absolute_difference_in_changes_between_members_as_percent_of_their_mean_size": 4.9}, "PBEsol against r²SCAN": {"on_each_member's_sign": {"agree": 2, "disagree": 0}, "on_each_pair's_order": {"agree": 1, "disagree": 0}, "mean_difference": -1.5, "mean_absolute_difference_as_percent_of_the_mean_size": 14.4, "mean_absolute_difference_in_changes_between_members_as_percent_of_their_mean_size": 14.4}}}]}